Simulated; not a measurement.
{"formula": "MgSb2O4", "space_group": "P4_2/mbc", "property": "electronic permittivity and Born charges", "method": {"name": "HSE06 perturbation theory, with the ions held, on the structure from r²SCAN", "program": "dft", "known_error": "In our tests of HSE06 on 19 crystals without moments, the electronic permittivity was typically 2% from the measured one, and at worst 35% too low."}, "notes": ["Those differ slightly, which adds to the error of any difference between the runs, and can by itself fail a check.", "The indices and the reflectance, at normal incidence, hold well below the gap and above the vibrations, and the polarisability is by Clausius and Mossotti's relation. A single permittivity is a mean over directions, and the single index and the reflectance follow from the mean electronic permittivity. The principal indices are listed lowest first, and the birefringence is their spread.", "Tensors have x along a and y in the plane of a and b, and a Born tensor is that of the atom at its site's listed position, with a row for each direction of the field. An element's sites are numbered in the structure's order.", "The structure's stability wasn't tested in HSE06.", "The values leave out spin–orbit coupling.", "The remaining notes are on the crystal's structure and ground state.", "The gap in r²SCAN is typically 20 to 30% too narrow, by our tests."], "caution": "Some of these results are doubtful; see the notes after them.", "values": {"electronic_permittivity": 4.04, "refractive_index": 2.01, "principal_refractive_indices": [1.982, 1.982, 2.067], "birefringence": 0.085, "reflectance_below_the_gap": 0.113, "electronic_polarisability_Å3_per_formula_unit": 13.0, "electronic_permittivity_tensor": [[3.93, 0, 0], [0, 3.93, 0], [0, 0, 4.27]], "born_charges_e": [{"site": "Mg", "mean": 2.22, "tensor": [[2.32, -0.15, 0], [-0.15, 2.32, 0], [0, 0, 2.02]]}, {"site": "Sb", "mean": 3.11, "tensor": [[2.65, -0.42, 0], [-0.46, 3.14, 0], [0, 0, 3.54]]}, {"site": "O1", "mean": -2.17, "tensor": [[-1.75, 0.05, 0.58], [0.05, -1.75, -0.58], [1.08, -1.08, -3.01]]}, {"site": "O2", "mean": -2.05, "tensor": [[-1.48, 0.34, 0], [-0.12, -3.14, 0], [0, 0, -1.54]]}]}, "structure": {"cell": {"a": 8.506, "c": 5.957}, "sites": [["Mg", "4d", 0, 0.5, 0.25], ["Sb", "8h", 0.1651, 0.1751, 0], ["O", "8g", 0.1773, 0.6773, 0.25], ["O", "8h", 0.1341, 0.4002, 0]], "relaxed_in": "r²SCAN", "starting_structure": "a calculated one from the Materials Project"}, "ground_state": {"method": "r²SCAN", "program": "dft", "energy_above_hull_meV_per_atom": 0, "magnetic_order": "none"}, "notes_on_the_results": {"notes": ["The field's k-mesh was a little too coarse. So HSE06's response is corrected by two thirds of the change that r²SCAN shows from that mesh to a converged one, since HSE06's electronic permittivity changed by about that share in our tests. Uncorrected, the mean electronic permittivity is 4.02."]}, "run_times": {"this_property": ["HSE06 single point (28 atoms, 12 k-points): 23 s on 16 vCPUs (AMD EPYC).", "HSE06 DFPT permittivity and Born charges with their ground state (28 atoms, 12 k-points): 8.7 min on 32 vCPUs (AMD EPYC).", "r²SCAN DFPT permittivity and Born charges with their ground state (28 atoms, 12 k-points): 66 s on 16 vCPUs (AMD EPYC).", "r²SCAN DFPT permittivity and Born charges with their ground state (28 atoms, 54 k-points, further k-points of its own for the field's response): 85 s on 4 vCPUs (Intel Xeon 6975P-C).", "Together these used 5.1 vCPU-hours."]}}